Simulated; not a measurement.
{"formula": "Mo6SbS8", "space_group": "R-3", "property": "relaxed structure and formation energy", "method": {"name": "r²SCAN", "program": "dft", "known_error": "On compounds other than oxides and halides in our tests, it missed measured formation enthalpies by 0.06 eV per atom and volumes by 1.6% on average. Its competing phases and elements may have used any of our builds. Put on one zero, their energies agreed within 0.13 meV per atom in nine of ten, but about one magnetic run in fifty ended in another state."}, "notes": ["A learned potential took the relaxation's first steps, and DFT finished it. No distortion of lower symmetry was looked for, except any that an order of spins or orbitals brings, so the crystal may be unstable against one.", "The values with spin–orbit coupling rest on a further run, with no atom moved. All the others leave it out.", "The hull is built from a list of measured and predicted phases of these elements, in the same method. Most of those were relaxed by a learned potential and then loosely by DFT, which in a few left the potential's cell as it was.", "In our tests the cohesive energies of 22 transition metals missed by 0.4 eV per atom on average, and a compound carries its elements' errors in proportion.", "The states at the Fermi level are averaged over about 0.1 eV.", "A label such as S1 counts that element's sites, in the structure's order.", "The formation energy is relative to bcc Mo, rhombohedral Sb and orthorhombic S₈.", "Our list of phases has no other structure of this formula, so none was compared."], "structure": {"cell": {"a": 9.249, "c": 11.221}, "sites": [["Mo", "18f", 0.0159, 0.1738, 0.4011], ["Sb", "3a", 0, 0, 0], ["S", "6c", 0, 0, 0.2374], ["S", "18f", 0.0053, 0.3804, 0.2528]], "relaxed_in": "r²SCAN", "before_relaxation": {"source": "a calculated one from the Materials Project", "space_group": "R-3", "cell": {"a": 9.284, "c": 11.286}, "sites": [["Mo", "18f", 0.0152, 0.1758, 0.3995], ["Sb", "3a", 0, 0, 0], ["S", "6c", 0, 0, 0.2372], ["S", "18f", 0.0064, 0.3798, 0.2525]]}}, "values": {"formation_energy_eV_per_atom": -0.701, "energy_above_hull_meV_per_atom": 88, "cohesive_energy_eV_per_atom": 4.7, "band_gap_eV": 0.0, "states_at_fermi_level_per_eV_per_atom": 0.46, "unenhanced_sommerfeld_coefficient_mJ_per_K2_per_mol_of_atoms": 1.07, "density_g_per_cm3": 5.72, "volume_Å3_per_atom": 18.47, "magnetic_order": "none", "formation_energy_with_spin_orbit_eV_per_atom": -0.699, "band_gap_with_spin_orbit_eV": 0.0, "states_at_fermi_level_with_spin_orbit_per_eV_per_atom": 0.45, "dimensions_of_bonding": 3, "is_polar": false, "nearest_neighbours_Å": {"Mo–S": 2.4, "Sb–S": 2.66}, "neighbours": {"Mo": "5 S at 2.40 to 2.57 Å and 5 Mo (2 at 2.67, 2 at 2.70 and 1 at 3.25 Å)", "Sb": "8 S (2 at 2.66 and 6 at 3.07 Å, the nearest two 180° apart)", "S1": "3 Mo at 2.40 Å and 1 Sb at 2.66 Å", "S2": "4 Mo at 2.43 to 2.57 Å and 1 Sb at 3.07 Å"}, "lowest_mixture_of_other_formulas": [{"formula": "MoS2", "space_group": "P6_3/mmc", "share_of_atoms": 0.6, "formation_energy_eV_per_atom": -0.977, "structure_is_from": "the Materials Project"}, {"formula": "Mo2SbS2", "space_group": "P2_1/m", "share_of_atoms": 0.333, "formation_energy_eV_per_atom": -0.608, "structure_is_from": "the Materials Project"}, {"formula": "Mo", "share_of_atoms": 0.067}], "energy_above_that_mixture_meV_per_atom": 88}, "notes_on_the_results": {"notes": ["Through its 5 S, Mo shares edges with 5 Mo and 1 Sb, and corners with 4 Mo (Mo–S–Mo 125 to 132°) and 3 Sb. Through its 8 S, Sb shares edges with 6 Mo, and corners with 18 Mo.", "The relaxed crystal is itself among the listed phases, one from the Materials Project, and the Materials Project or the COD lists a sample in its space group.", "No lower state came from starting with parallel spins."]}, "run_times": {"relaxation_and_ground_state": ["r²SCAN single point, 2 runs (15 atoms): 10 s (128 k-points, light settings) and 16 s (32 k-points, spin-polarised) on 4 vCPUs (AMD EPYC).", "r²SCAN single point, 3 runs (15 atoms): from 7 s (128 k-points, spin-polarised, light settings) to 9 s (324 k-points) on 16 vCPUs (AMD EPYC), summing to 24 s.", "r²SCAN relaxation (15 atoms, 128 k-points, 5 steps): 8 s on 16 vCPUs (AMD EPYC).", "r²SCAN single point with band energies (15 atoms, 196 k-points, bands at 136 k-points): 16 s on 16 vCPUs (AMD EPYC).", "r²SCAN single point with density of states (15 atoms, 81 k-points, 648-point k-mesh for the density of states): 7 s on 16 vCPUs (AMD EPYC).", "r²SCAN+SOC single point with density of states (15 atoms, 81 k-points, 648-point k-mesh for the density of states): 26 s on 16 vCPUs (AMD EPYC).", "Together these used 23 vCPU-minutes."]}}